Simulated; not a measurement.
{"formula": "C6H9ClCuN2O4", "space_group": "P-1", "property": "electric field gradients and quadrupole couplings", "method": {"name": "r²SCAN+rVV10", "program": "dft", "known_error": "In our tests on 74 crystals, none a known magnet or with a U, 83 quadrupole couplings lay typically 10% from the measured ones, but small ones can be far off, and in four salts with nearly degenerate d orbitals Fe's Mössbauer splittings were mostly 1.6 to 3 times too large."}, "notes": ["The gradients are for atoms at rest. Vzz is the tensor's principal value of largest size. A coupling is the size of eQVzz/h, for the isotope's tabulated quadrupole moment Q (Stone, IAEA, INDC(NDS)-0833, 2021). A site's number counts its element's sites in the structure's order.", "The gradients are those of the magnetic state, whose order, uneven filling of the orbitals or slight distortion can give a site a gradient or an asymmetry that the structure's symmetry forbids. Where it makes a site's atoms differ, the largest is given. An NQR line leaves out the hyperfine field of that order, which would split it.", "Our tests had no ²H, and no ¹⁴N in a molecule. Where water or a CH₃, NH₃ or NH₄ group turns, a measured coupling is an average, and can be far smaller.", "The remaining notes are on the crystal's structure and ground state.", "r²SCAN binds monovalent Cu in oxides too weakly against divalent Cu and the metal, by about 0.1 eV for each Cu atom in our test against measurement. So it makes Cu₂O unstable against CuO and Cu, though the real one is stable. r²SCAN binds monovalent Cu in halides too weakly against divalent Cu and the metal, by 0.3 to 0.5 eV for each Cu atom in our tests against measurement. So it makes the real CuCl, CuBr and CuI unstable, and halides with less Cu too stable.", "Without a U, the gap in r²SCAN+rVV10 of a compound with moments on an open d shell can be several times too narrow.", "r²SCAN+rVV10 can choose the wrong magnetic order, or give one to a crystal that really has none."], "caution": "Some of these results are doubtful; see the notes after them.", "values": {"sites": {"N1": {"Vzz_1e21_V_per_m2": -9.78, "asymmetry": 0.41, "isotope": "14N", "quadrupole_coupling_size_MHz": 4.83, "highest_NQR_line_MHz": 4.12}, "N2": {"Vzz_1e21_V_per_m2": -6.25, "asymmetry": 0.45, "isotope": "14N", "quadrupole_coupling_size_MHz": 3.09, "highest_NQR_line_MHz": 2.66}, "H1": {"Vzz_1e21_V_per_m2": 3.31, "asymmetry": 0.12, "isotope": "2H", "quadrupole_coupling_size_MHz": 0.229, "highest_NQR_line_MHz": 0.179}, "H2": {"Vzz_1e21_V_per_m2": 3.8, "asymmetry": 0.1, "isotope": "2H", "quadrupole_coupling_size_MHz": 0.263, "highest_NQR_line_MHz": 0.204}, "H3": {"Vzz_1e21_V_per_m2": 2.71, "asymmetry": 0.04, "isotope": "2H", "quadrupole_coupling_size_MHz": 0.187, "highest_NQR_line_MHz": 0.142}, "H4": {"Vzz_1e21_V_per_m2": 3.29, "asymmetry": 0.11, "isotope": "2H", "quadrupole_coupling_size_MHz": 0.227, "highest_NQR_line_MHz": 0.177}, "H5": {"Vzz_1e21_V_per_m2": 2.67, "asymmetry": 0.05, "isotope": "2H", "quadrupole_coupling_size_MHz": 0.185, "highest_NQR_line_MHz": 0.141}, "H6": {"Vzz_1e21_V_per_m2": 2.74, "asymmetry": 0.04, "isotope": "2H", "quadrupole_coupling_size_MHz": 0.189, "highest_NQR_line_MHz": 0.144}, "H7": {"Vzz_1e21_V_per_m2": 2.17, "asymmetry": 0.13, "isotope": "2H", "quadrupole_coupling_size_MHz": 0.15, "highest_NQR_line_MHz": 0.117}, "H8": {"Vzz_1e21_V_per_m2": 2.71, "asymmetry": 0.07, "isotope": "2H", "quadrupole_coupling_size_MHz": 0.187, "highest_NQR_line_MHz": 0.143}, "H9": {"Vzz_1e21_V_per_m2": 2.78, "asymmetry": 0.04, "isotope": "2H", "quadrupole_coupling_size_MHz": 0.192, "highest_NQR_line_MHz": 0.146}, "Cu": {"Vzz_1e21_V_per_m2": -11.3, "asymmetry": 0.18, "Vzz_axis": "at 90° to its shortest bond (to O)", "isotope": "63Cu", "quadrupole_coupling_size_MHz": 60.3, "highest_NQR_line_MHz": 30.3}, "C1": {"Vzz_1e21_V_per_m2": -2.29, "asymmetry": 0.85}, "C2": {"Vzz_1e21_V_per_m2": 3.55, "asymmetry": 0.65}, "C3": {"Vzz_1e21_V_per_m2": 3.28, "asymmetry": 0.48}, "C4": {"Vzz_1e21_V_per_m2": 3.66, "asymmetry": 0.54}, "C5": {"Vzz_1e21_V_per_m2": 3.04, "asymmetry": 0.96}, "C6": {"Vzz_1e21_V_per_m2": 1.17, "asymmetry": 0.39}, "O1": {"Vzz_1e21_V_per_m2": 10.0, "asymmetry": 0.46, "isotope": "17O", "quadrupole_coupling_size_MHz": 6.2, "highest_NQR_line_MHz": 1.79}, "O2": {"Vzz_1e21_V_per_m2": -12.8, "asymmetry": 0.86, "isotope": "17O", "quadrupole_coupling_size_MHz": 7.91, "highest_NQR_line_MHz": 2.14}, "O3": {"Vzz_1e21_V_per_m2": -14.0, "asymmetry": 0.16, "isotope": "17O", "quadrupole_coupling_size_MHz": 8.64, "highest_NQR_line_MHz": 2.58}, "O4": {"Vzz_1e21_V_per_m2": -12.0, "asymmetry": 0.58, "isotope": "17O", "quadrupole_coupling_size_MHz": 7.43, "highest_NQR_line_MHz": 2.11}, "Cl": {"Vzz_1e21_V_per_m2": 12.1, "asymmetry": 0.62, "isotope": "35Cl", "quadrupole_coupling_size_MHz": 23.9, "highest_NQR_line_MHz": 12.7}}}, "structure": {"cell": {"a": 3.818, "b": 10.968, "c": 11.37, "alpha": 113.76, "beta": 95.94, "gamma": 96.25}, "sites": [["N", "2i", 0.065, 0.0647, 0.2462], ["N", "2i", 0.264, 0.3115, 0.2413], ["H", "2i", 0.0463, 0.1052, 0.7512], ["H", "2i", 0.1044, 0.7687, 0.2526], ["H", "2i", 0.2764, 0.9859, 0.9251], ["H", "2i", 0.2644, 0.616, 0.0804], ["H", "2i", 0.264, 0.1218, 0.5088], ["H", "2i", 0.3117, 0.7946, 0.4888], ["H", "2i", 0.4113, 0.2954, 0.7985], ["H", "2i", 0.3974, 0.6355, 0.5856], ["H", "2i", 0.4482, 0.9699, 0.5928], ["Cu", "2i", 0.3379, 0.4806, 0.2172], ["C", "2i", 0.0206, 0.2161, 0.1462], ["C", "2i", 0.0768, 0.9077, 0.8503], ["C", "2i", 0.1429, 0.7456, 0.9566], ["C", "2i", 0.3065, 0.1601, 0.3418], ["C", "2i", 0.4063, 0.2857, 0.3388], ["C", "2i", 0.4646, 0.1282, 0.4485], ["O", "2i", 0.0259, 0.6235, 0.9401], ["O", "2i", 0.0894, 0.1798, 0.7247], ["O", "2i", 0.376, 0.8254, 0.0451], ["O", "2i", 0.3689, 0.6316, 0.169], ["Cl", "2i", 0.1598, 0.4298, 0.6342]], "relaxed_in": "r²SCAN+rVV10", "starting_structure": "a measured one from the Crystallography Open Database"}, "ground_state": {"method": "r²SCAN+rVV10", "program": "dft", "energy_above_hull_meV_per_atom": 181, "magnetic_order": "antiferromagnetic"}, "notes_on_the_results": {"notes": ["By Löwdin's projections, Cu's d orbitals hold 9.31 electrons, and dxy + dx²−y² − (dxz + dyz)/2 − dz² is −0.57, with z along the axis of Vzz. These counts move charge from anions to cations, so they compare only between sites with like neighbours, and to about 0.03 electron. A positive imbalance makes Vzz more positive, but uneven p orbitals, which aren't counted, often outweigh it.", "Where the asymmetry is near 1, Vzz's sign and axis say little.", "The remaining notes are on the crystal's structure and ground state.", "Its volume ends 7% smaller than in the measured structure from which it began. The calculation leaves out thermal and zero-point expansion."]}, "run_times": {"this_property": ["r²SCAN+rVV10 single point with electric field gradients (46 atoms, 90 k-points, spin-polarised): 2.2 min on 16 vCPUs (AMD EPYC).", "r²SCAN+rVV10 single point (46 atoms, 90 k-points, spin-polarised): 2.5 min on 16 vCPUs (AMD EPYC).", "Together these used 75 vCPU-minutes."]}}